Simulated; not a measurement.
{"step": "CH2NCH* → CHNCH* + H*", "face": "Pt(111)", "about": "Part of a network of reactions for the thermal atomic layer deposition of Pt on itself. The slab was cut from the crystal at rev-vdW-DF2's lattice (a = 3.954 Å), and is 6.8 Å thick, with its lowest 50% of atoms held. In rev-vdW-DF2's tests of this slab with Cl, CO and an adatom, a finer k-mesh than the energies' moved an energy of adsorption by up to 0.02 eV (1.5%), a wider cell (where the site was the same) by 0.03 eV (1.7%), and more held layers by 0.04 eV (2.7%), where the percentages are of those energies' mean size.", "method": "Plane-wave PAW DFT in our DFT code. rev-vdW-DF2 made the structures and vibrations, from starts that learned potentials proposed, and r²SCAN+rVV10, optB88-vdW and RPBE are single points on those structures. optB88-vdW is close kin to rev-vdW-DF2, so their agreement shows little, and RPBE has no dispersion, so it binds large fragments too weakly. A star marks what is adsorbed. Each fragment is alone in its cell on a clean face, where a film that grows is crowded and rough. Energies are electronic, with no zero-point energy unless they say so. The slab is Pt76, with its lowest 38 atoms held, in a cell of 1.29 nm² by 22.5 Å, with a dipole correction. Its k-mesh is 2×2 shifted for structures and 3×3 shifted for energies, which are extrapolated from a Gaussian smearing of 0.2 eV. Each energy had a search for lower electronic states. rev-vdW-DF2's also tested for a magnet, and the other methods have spin only where it found one. Wavenumbers are with the slab held still, so by the reduced mass the stretch of a bond to one of its atoms is too low, by up to about half where that atom is much the lighter. Reactants and products are each at their lowest found, and apart, from runs that aren't among those timed here. Atoms count as bonded within 1.22 times the sum of their covalent radii plus 0.1 Å, and hollows of different stacking aren't told apart.", "search": "The learned potential PET-MAD began 18 scans and 40 guesses with the bonds half made, and refined the lowest, which it also tried at 24 other places. Another learned potential climbed from 32 copies of the lowest tops. DFT tried 3 of the lowest paths, and a lower one may exist. Moves between sites and conformers are taken to be faster than the step. One calculator jumped between all these structures, which is the likely cause of any warning on its trajectory's energy.", "known_errors": ["Against 15 barriers of small molecules on Ru, Rh, Ir and NiAl, derived from measurements (three are those of functionals that match molecular beams, one of them RPBE), the mean absolute error was 0.41 eV (46% of the mean size) in rev-vdW-DF2, 0.50 (55%) in r²SCAN+rVV10, 0.35 (39%) in optB88-vdW and 0.16 (18%) in RPBE. On average rev-vdW-DF2 put the 7 from the gas 0.56 eV (77%) too low, the 5 splittings on the surface 0.29 eV (31%) too low and the 3 recombinations 0.28 eV (22%) too high. In rev-vdW-DF2, 29 differences between them of over 0.2 eV (0.87 on average) were 58% off, and 86% had the right sign. So rev-vdW-DF2 missed our pass mark (0.2 eV and 25%, with differences under 50% off and 85% right in sign). RPBE met it. Trends between faces are barely tested. No measured case had a halogen, a precursor or a large ligand, or was on Mo or a silicide.", "A random 162 steps were searched again on PET-MAD alone, about three times as hard and from another seed. In rev-vdW-DF2 its top was over 0.1 eV lower (about 14% of a typical barrier) in 24, and that much higher in 11. Only 10 of the lower ones were converged saddles that lead to the products, and those were at most 0.5 eV lower.", "As a test of the program alone, VASP made r²SCAN+rVV10 single points on the same structures for 1099 steps of smaller fragments without spin. Its barriers differed from our DFT code's by a mean 0.004 eV (0.6% of their mean size), and by at most 0.03."], "outcome": "The top is a saddle that was converged on DFT's forces, with a negative curvature along its mode. DFT relaxations from its two sides gave the structures before and after it. Those could stop at 0.05 eV/Å, so either may be a shelf and no true minimum.", "top_above_the_reactants_eV": {"rev-vdW-DF2": 0.83, "r²SCAN+rVV10": 0.81, "optB88-vdW": 0.83, "RPBE": 0.84, "range": "0.03 eV, 4% of their mean size (0.02 eV without RPBE)"}, "reaction_energy_eV": {"rev-vdW-DF2": 0.13, "r²SCAN+rVV10": 0.04, "optB88-vdW": 0.18, "RPBE": 0.18, "range": "0.14 eV, 106% of their mean size (0.14 eV without RPBE)", "signs": "agree"}, "rates": {"about": "By transition-state theory, at kT/h over the highest in free energy of the top and the two sides, with no tunnelling, diffusion or count of equivalent paths. Where two fragments meet, a constant is per site, and is to be multiplied by both coverages. The adsorbate's atoms vibrate harmonically on a rigid slab, with imaginary modes and those under 50 cm⁻¹ raised to that, which understates the entropy of what is loosely bound.", "°C": [200, 300, 400], "forward": {"rev-vdW-DF2_zero_point_change_to_the_top_eV": -0.17, "rev-vdW-DF2_prefactor_over_the_top_at_300_°C_per_s": "1.2e+13", "log10_rate_constant_per_s": {"rev-vdW-DF2": [6.0, 7.3, 8.2], "r²SCAN+rVV10": [6.2, 7.4, 8.3], "optB88-vdW": [6.0, 7.3, 8.2], "RPBE": [5.9, 7.2, 8.1], "range": [0.3, 0.2, 0.2], "range_without_RPBE": [0.2, 0.1, 0.1]}}, "backward": {"rev-vdW-DF2_zero_point_change_to_the_top_eV": 0.01, "rev-vdW-DF2_prefactor_over_the_top_at_300_°C_per_s": "1.4e+13", "log10_rate_constant_per_s": {"rev-vdW-DF2": [5.6, 7.0, 7.9], "r²SCAN+rVV10": [4.8, 6.3, 7.3], "optB88-vdW": [6.1, 7.3, 8.2], "RPBE": [6.0, 7.3, 8.2], "range": [1.3, 1.0, 0.9], "range_without_RPBE": [1.3, 1.0, 0.9]}}}, "in_rev-vdW-DF2": {"apart": {"CH2NCH*": "C to 2 Pt; N to 1 Pt", "CHNCH*": "C to 2 Pt; C to 1 Pt", "H*": "H to 3 Pt"}, "along_the_path": {"before": {"eV_against_the_top_on_the_structures_mesh": -0.76, "parting_C4–H5_Å": 1.1, "bonded": "C to 1 Pt (×2)"}, "top": {"eV_against_the_top_on_the_structures_mesh": 0.0, "parting_C4–H5_Å": 1.56, "bonded": "C to 1 Pt (×2); H to 1 Pt"}, "after": {"eV_against_the_top_on_the_structures_mesh": -0.42, "parting_C4–H5_Å": 2.92, "bonded": "C to 1 Pt (×2); H to 1 Pt"}}, "at_the_top": {"bonds_to_the_slab_Å": {"C1–Pt(s)": [1.96], "C4–Pt(s)": [2.0], "H5–Pt(s)": [1.65]}, "own_bonds_Å": {"C1–H2": 1.1, "C1–N3": 1.29, "N3–C4": 1.35, "C4–H6": 1.1}, "bader_charge_e": 0.05, "bader_charges_e": {"C1": 0.58, "H2": 0.1, "N3": -1.15, "C4": 0.4, "H5": 0.02, "H6": 0.1}, "work_function_eV": {"clean": 5.95, "with_it": 5.63}, "d_band_centre_of_the_bonded_atoms_when_clean_eV": -2.18, "largest_move_of_a_slab_atom_Å": 0.19, "wavenumbers_cm-1": "835i 98 177 201 395 453 570 633 666 769 872 1083 1150 1227 1424 1670 3024 3026", "structure_Å": "C1 0.00 0.00 2.08; H2 -0.37 -0.84 2.69; N3 0.23 1.13 2.66; C4 0.64 2.23 2.00; H5 2.10 1.82 1.65; H6 0.97 3.08 2.61; Pt(s) 0.22 -0.25 0.15; Pt(s) -0.08 2.67 0.18; Pt(s) 2.54 1.56 0.08"}}, "run_times": ["a search for a fragment's poses with the learned potential PET-MAD (82 atoms): 299 s on 16 vCPUs (Intel Xeon).", "a search for a step's saddles with the learned potential PET-MAD (82 atoms): 719 s on 16 vCPUs (Intel Xeon).", "rev-vdW-DF2 search for a saddle and its ends in our DFT code, with the learned potential PET-MAD choosing the steps (82 atoms): 1,215 s on 16 vCPUs (AMD EPYC).", "rev-vdW-DF2 relaxation of a slab in our DFT code (76 atoms): 85 s on 16 vCPUs (Intel Xeon).", "rev-vdW-DF2 single point on a slab in our DFT code, with a search for lower electronic states, 3 runs (76 to 82 atoms): 46 to 791 s each on 16 vCPUs (AMD EPYC, Intel Xeon).", "r²SCAN+rVV10 single point on a slab in our DFT code, with a search for lower electronic states, 2 runs (76 to 82 atoms): 208 to 291 s each on 16 vCPUs (AMD EPYC, Intel Xeon).", "optB88-vdW single point on a slab in our DFT code, with a search for lower electronic states, 2 runs (76 to 82 atoms): 71 to 97 s each on 16 vCPUs (AMD EPYC).", "RPBE single point on a slab in our DFT code, with a search for lower electronic states, 2 runs (76 to 82 atoms): 57 to 78 s each on 16 vCPUs (AMD EPYC, Intel Xeon).", "searches for saddles and their ends with a learned potential, and not DFT (82 atoms): 17 s on one shared H100.", "rev-vdW-DF2 force constants of an adsorbate by finite differences in our DFT code (82 atoms): 1,394 s on 16 vCPUs (Intel Xeon)."]}